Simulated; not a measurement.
{"formula": "Ba2Pd4In3Sn", "space_group": "P-4m2", "property": "relaxed structure and formation energy", "method": {"name": "r²SCAN", "program": "dft", "known_error": "On alloys and other crystals with few anions or none in our tests, it missed measured formation enthalpies by 0.05 eV per atom and volumes by 1.5% on average. Its competing phases and elements may have used any of our builds. Put on one zero, their energies agreed within 0.13 meV per atom in nine of ten, but about one magnetic run in fifty ended in another state."}, "notes": ["A learned potential took the relaxation's first steps, and DFT finished it. No distortion of lower symmetry was looked for, except any that an order of spins or orbitals brings, so the crystal may be unstable against one.", "The values with spin–orbit coupling rest on a further run, with no atom moved. All the others leave it out.", "The hull is built from a list of measured and predicted phases of these elements, in the same method. Most of those were relaxed by a learned potential and then loosely by DFT, which in a few left the potential's cell as it was.", "In our tests the cohesive energies of 22 transition metals missed by 0.4 eV per atom on average, and a compound carries its elements' errors in proportion.", "The states at the Fermi level are averaged over about 0.1 eV.", "A label such as Pd1 counts that element's sites, in the structure's order.", "Our list of phases has no other structure of this formula, so none was compared.", "r²SCAN puts grey tin, the reference for Sn, about 0.1 eV per atom too far below white tin, the metal (against the real difference in Mehl et al., arXiv:2010.07168). So a metal's formation energy can be about 0.1 eV too high for each Sn atom, as our fit to measured intermetallics also finds, with a wide scatter. That changes its energy above the hull only where elemental Sn is a competing phase."], "values": {"formation_energy_eV_per_atom": -0.694, "energy_above_hull_meV_per_atom": 23, "cohesive_energy_eV_per_atom": 3.79, "band_gap_eV": 0.0, "states_at_fermi_level_per_eV_per_atom": 0.51, "unenhanced_sommerfeld_coefficient_mJ_per_K2_per_mol_of_atoms": 1.2, "density_g_per_cm3": 7.83, "volume_Å3_per_atom": 24.68, "magnetic_order": "none", "formation_energy_with_spin_orbit_eV_per_atom": -0.692, "band_gap_with_spin_orbit_eV": 0.0, "states_at_fermi_level_with_spin_orbit_per_eV_per_atom": 0.51, "dimensions_of_bonding": 3, "is_polar": false, "nearest_neighbours_Å": {"Pd–In": 2.72, "Pd–Sn": 2.75, "Ba–Pd": 3.5}, "neighbours": {"Ba": "8 Pd (4 at 3.50 and 4 at 3.71 Å), 7 In (4 at 3.65, 2 at 3.67 and 1 at 3.78 Å) and 2 Sn at 3.67 Å", "Pd1 and Pd2": "4 In at 2.72 Å, 4 Pd at 3.41 Å and 4 Ba at 3.50 Å", "Pd3": "3 In (1 at 2.74 and 2 at 2.75 Å), 2 Sn at 2.75 Å and 4 Ba at 3.71 Å", "In1": "4 Pd at 2.75 Å, 4 Sn at 3.41 Å and 4 Ba at 3.67 Å", "In2": "5 Pd (4 at 2.72 and 1 at 2.74 Å) and 5 Ba (4 at 3.65 and 1 at 3.78 Å)", "Sn": "4 Pd at 2.75 Å, 4 In at 3.41 Å and 4 Ba at 3.67 Å"}, "lowest_mixture_of_other_formulas": [{"formula": "BaPd3In2", "space_group": "P6mm", "share_of_atoms": 0.6, "formation_energy_eV_per_atom": -0.707, "structure_is_from": "our own calculations"}, {"formula": "BaPdIn2Sn", "space_group": "I4mm", "share_of_atoms": 0.25, "formation_energy_eV_per_atom": -0.671, "structure_is_from": "OQMD"}, {"formula": "BaPdSn", "space_group": "P2_1/c", "share_of_atoms": 0.15, "formation_energy_eV_per_atom": -0.83, "structure_is_from": "OQMD"}], "energy_above_that_mixture_meV_per_atom": 23}, "structure": {"cell": {"a": 4.826, "c": 10.595}, "sites": [["Ba", "2g", 0, 0.5, 0.239], ["Pd", "1a", 0, 0, 0], ["Pd", "1b", 0.5, 0.5, 0], ["Pd", "2g", 0, 0.5, 0.6235], ["In", "1c", 0.5, 0.5, 0.5], ["In", "2g", 0, 0.5, 0.8822], ["Sn", "1d", 0, 0, 0.5]], "relaxed_in": "r²SCAN", "before_relaxation": {"source": "a calculated one from the Alexandria database", "space_group": "P-4m2", "cell": {"a": 4.864, "c": 10.702}, "sites": [["Ba", "2g", 0, 0.5, 0.2398], ["Pd", "1a", 0, 0, 0], ["Pd", "1b", 0.5, 0.5, 0], ["Pd", "2g", 0, 0.5, 0.6238], ["In", "1c", 0.5, 0.5, 0.5], ["In", "2g", 0, 0.5, 0.8809], ["Sn", "1d", 0, 0, 0.5]]}}, "notes_on_the_results": {"notes": ["The formation energy is relative to bcc Ba, fcc Pd (ferromagnetic in r²SCAN, unlike the real metal; the moments lower that metal by about 10 meV per Pd atom), tetragonal In and grey Sn.", "The relaxed crystal is itself among the listed phases, one from Alexandria.", "No lower state came from starting with parallel or opposed spins."]}, "run_times": {"relaxation_and_ground_state": ["The learned potential PET-MAD, first guess at the structure, which DFT may not use (10 atoms): 11 s on 4 vCPUs (Intel Xeon).", "r²SCAN single point, 10 runs: from 12 s (10 atoms, 128 k-points, light settings) to 40 s (20 atoms, 64 k-points, spin-polarised, light settings) on 4 vCPUs (AMD EPYC), summing to 4.0 min.", "r²SCAN single point (20 atoms, 64 k-points, spin-polarised, light settings): 18 s on 16 vCPUs (AMD EPYC).", "r²SCAN relaxation (10 atoms, 192 k-points, 5 steps): 11 s on 16 vCPUs (AMD EPYC).", "r²SCAN single point with band energies (10 atoms, 192 k-points, bands at 93 k-points): 21 s on 16 vCPUs (AMD EPYC).", "r²SCAN single point with density of states (10 atoms, 72 k-points, 576-point k-mesh for the density of states): 29 s on 4 vCPUs (AMD EPYC).", "r²SCAN+SOC single point with density of states (10 atoms, 72 k-points, 576-point k-mesh for the density of states): 35 s on 16 vCPUs (AMD EPYC).", "Together these used 41 vCPU-minutes."]}}